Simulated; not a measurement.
{"series": "Responses to fields and strains: Wurtzites with 4 Y on cation sites, in a cell of 48 formula units, as a film at -3% strain", "what_changes": "the host", "about": "These values are gathered from the members' own records, and the series may have further members that aren't given here. A pair of members is compared in the methods that have both. The methods disagree on it if two put it in opposite orders, each by more than any stated margin, and it's otherwise too close to tell if one is within that margin. Signs are counted likewise. A percentage is null where the mean size is within the margin. Agreement between methods doesn't show that they're right.", "quantities": [{"quantity": "the wurtzite phase's static permittivity along c", "methods_and_checks": [{"for": ["AlN", "Al0.75Sc0.25N", "Al0.67Sc0.33N"], "about": "DFT, for one domain at 0 K, from structures that the learned potential PET-MAD proposed. Each functional has its own relaxations. Against measurements, the static permittivity of stress-free cells in r²SCAN+rVV10 had errors of −35 to +15% (9 values) in AlN and its alloys."}, {"for": ["GaN"], "about": "DFT, for one domain at 0 K, from structures that the learned potential PET-MAD proposed. Each functional has its own relaxations. Against measurements, the static permittivity of stress-free cells in r²SCAN+rVV10 had errors of +0 to +1% (2 values) in GaN."}], "members": [{"member": "AlN", "r²SCAN+rVV10": 9.61, "r²SCAN": 9.65, "PBEsol": 10.22, "LDA": 9.97}, {"member": "GaN", "r²SCAN+rVV10": 10.95, "r²SCAN": 11.05, "PBEsol": 11.56, "LDA": 11.12}, {"member": "Al0.75Sc0.25N", "r²SCAN+rVV10": 11.73, "r²SCAN": 11.75, "PBEsol": 12.45, "LDA": 12.26}, {"member": "Al0.67Sc0.33N", "r²SCAN+rVV10": 12.37, "r²SCAN": 12.38, "PBEsol": 13.2, "LDA": 13.05}], "agreement": {"margin": 0.05, "all methods": {"on_each_member's_sign": {"agree": 4, "disagree": 0}, "on_each_pair's_order": {"agree": 6, "disagree": 0}}, "r²SCAN against r²SCAN+rVV10": {"on_each_member's_sign": {"agree": 4, "disagree": 0}, "on_each_pair's_order": {"agree": 6, "disagree": 0}, "mean_difference": 0.0425, "mean_absolute_difference_as_percent_of_the_mean_size": 0.4, "mean_absolute_difference_in_changes_between_members_as_percent_of_their_mean_size": 3.2}, "PBEsol against r²SCAN+rVV10": {"on_each_member's_sign": {"agree": 4, "disagree": 0}, "on_each_pair's_order": {"agree": 6, "disagree": 0}, "mean_difference": 0.693, "mean_absolute_difference_as_percent_of_the_mean_size": 6.2, "mean_absolute_difference_in_changes_between_members_as_percent_of_their_mean_size": 8.5}, "LDA against r²SCAN+rVV10": {"on_each_member's_sign": {"agree": 4, "disagree": 0}, "on_each_pair's_order": {"agree": 6, "disagree": 0}, "mean_difference": 0.435, "mean_absolute_difference_as_percent_of_the_mean_size": 3.9, "mean_absolute_difference_in_changes_between_members_as_percent_of_their_mean_size": 18.8}}}, {"quantity": "the wurtzite phase's e33, in C/m²", "methods_and_checks": [{"for": ["AlN", "Al0.75Sc0.25N", "Al0.67Sc0.33N"], "about": "DFT, for one domain at 0 K, from structures that the learned potential PET-MAD proposed. Each functional has its own relaxations. Against measurements, the constants e of stress-free cells in r²SCAN+rVV10 had errors of −13 to +24% (14 values) in AlN and its alloys."}, {"for": ["GaN"], "about": "DFT, for one domain at 0 K, from structures that the learned potential PET-MAD proposed. Each functional has its own relaxations. This quantity wasn't checked against measurements in GaN."}], "members": [{"member": "AlN", "r²SCAN+rVV10": 1.14, "r²SCAN": 1.09, "PBEsol": 1.18, "LDA": 1.25}, {"member": "GaN", "r²SCAN+rVV10": 0.6, "r²SCAN": 0.54, "PBEsol": 0.55, "LDA": 0.62}, {"member": "Al0.75Sc0.25N", "r²SCAN+rVV10": 1.62, "r²SCAN": 1.54, "PBEsol": 1.69, "LDA": 1.8}, {"member": "Al0.67Sc0.33N", "r²SCAN+rVV10": 1.75, "r²SCAN": 1.66, "PBEsol": 1.86, "LDA": 1.99}], "agreement": {"margin": 0.015, "all methods": {"on_each_member's_sign": {"agree": 4, "disagree": 0}, "on_each_pair's_order": {"agree": 6, "disagree": 0}}, "r²SCAN against r²SCAN+rVV10": {"on_each_member's_sign": {"agree": 4, "disagree": 0}, "on_each_pair's_order": {"agree": 6, "disagree": 0}, "mean_difference": -0.07, "mean_absolute_difference_as_percent_of_the_mean_size": 5.5, "mean_absolute_difference_in_changes_between_members_as_percent_of_their_mean_size": 3.6}, "PBEsol against r²SCAN+rVV10": {"on_each_member's_sign": {"agree": 4, "disagree": 0}, "on_each_pair's_order": {"agree": 6, "disagree": 0}, "mean_difference": 0.0425, "mean_absolute_difference_as_percent_of_the_mean_size": 5.3, "mean_absolute_difference_in_changes_between_members_as_percent_of_their_mean_size": 13.0}, "LDA against r²SCAN+rVV10": {"on_each_member's_sign": {"agree": 4, "disagree": 0}, "on_each_pair's_order": {"agree": 6, "disagree": 0}, "mean_difference": 0.138, "mean_absolute_difference_as_percent_of_the_mean_size": 10.8, "mean_absolute_difference_in_changes_between_members_as_percent_of_their_mean_size": 18.6}}}, {"quantity": "the wurtzite phase's d33 with its plane clamped, in pm/V", "methods_and_checks": [{"for": ["AlN", "Al0.75Sc0.25N", "Al0.67Sc0.33N"], "about": "DFT, for one domain at 0 K, from structures that the learned potential PET-MAD proposed. Each functional has its own relaxations. Against measurements, the constants d of stress-free cells in r²SCAN+rVV10 had errors of −22 to +28% (9 values) in AlN and its alloys."}, {"for": ["GaN"], "about": "DFT, for one domain at 0 K, from structures that the learned potential PET-MAD proposed. Each functional has its own relaxations. This quantity wasn't checked against measurements in GaN."}], "members": [{"member": "AlN", "r²SCAN+rVV10": 2.84, "r²SCAN": 2.74, "PBEsol": 3.18, "LDA": 3.2}, {"member": "GaN", "r²SCAN+rVV10": 1.52, "r²SCAN": 1.38, "PBEsol": 1.47, "LDA": 1.56}, {"member": "Al0.75Sc0.25N", "r²SCAN+rVV10": 5.73, "r²SCAN": 5.45, "PBEsol": 6.49, "LDA": 6.73}, {"member": "Al0.67Sc0.33N", "r²SCAN+rVV10": 6.77, "r²SCAN": 6.42, "PBEsol": 7.88, "LDA": 8.18}], "agreement": {"margin": 0.05, "all methods": {"on_each_member's_sign": {"agree": 4, "disagree": 0}, "on_each_pair's_order": {"agree": 6, "disagree": 0}}, "r²SCAN against r²SCAN+rVV10": {"on_each_member's_sign": {"agree": 4, "disagree": 0}, "on_each_pair's_order": {"agree": 6, "disagree": 0}, "mean_difference": -0.217, "mean_absolute_difference_as_percent_of_the_mean_size": 5.2, "mean_absolute_difference_in_changes_between_members_as_percent_of_their_mean_size": 4.8}, "PBEsol against r²SCAN+rVV10": {"on_each_member's_sign": {"agree": 4, "disagree": 0}, "on_each_pair's_order": {"agree": 6, "disagree": 0}, "mean_difference": 0.54, "mean_absolute_difference_as_percent_of_the_mean_size": 13.4, "mean_absolute_difference_in_changes_between_members_as_percent_of_their_mean_size": 20.9}, "LDA against r²SCAN+rVV10": {"on_each_member's_sign": {"agree": 4, "disagree": 0}, "on_each_pair's_order": {"agree": 6, "disagree": 0}, "mean_difference": 0.703, "mean_absolute_difference_as_percent_of_the_mean_size": 16.7, "mean_absolute_difference_in_changes_between_members_as_percent_of_their_mean_size": 25.5}}}, {"quantity": "the wurtzite phase's thickness coupling kt², in %", "methods_and_checks": [{"for": ["AlN", "Al0.75Sc0.25N", "Al0.67Sc0.33N"], "about": "DFT, for one domain at 0 K, from structures that the learned potential PET-MAD proposed. Each functional has its own relaxations. Against measurements, the coupling of stress-free cells in r²SCAN+rVV10 had errors of −4 to +94% (7 values) in AlN and its alloys."}, {"for": ["GaN"], "about": "DFT, for one domain at 0 K, from structures that the learned potential PET-MAD proposed. Each functional has its own relaxations. This quantity wasn't checked against measurements in GaN."}], "members": [{"member": "AlN", "r²SCAN+rVV10": 3.7, "r²SCAN": 3.4, "PBEsol": 4.0, "LDA": 4.3}, {"member": "GaN", "r²SCAN+rVV10": 0.9, "r²SCAN": 0.8, "PBEsol": 0.8, "LDA": 1.0}, {"member": "Al0.75Sc0.25N", "r²SCAN+rVV10": 8.2, "r²SCAN": 7.5, "PBEsol": 9.0, "LDA": 10.1}, {"member": "Al0.67Sc0.33N", "r²SCAN+rVV10": 9.7, "r²SCAN": 8.9, "PBEsol": 11.1, "LDA": 12.3}], "agreement": {"margin": 0.15, "all methods": {"on_each_member's_sign": {"agree": 4, "disagree": 0}, "on_each_pair's_order": {"agree": 6, "disagree": 0}}, "r²SCAN against r²SCAN+rVV10": {"on_each_member's_sign": {"agree": 4, "disagree": 0}, "on_each_pair's_order": {"agree": 6, "disagree": 0}, "mean_difference": -0.475, "mean_absolute_difference_as_percent_of_the_mean_size": 8.4, "mean_absolute_difference_in_changes_between_members_as_percent_of_their_mean_size": 8.1}, "PBEsol against r²SCAN+rVV10": {"on_each_member's_sign": {"agree": 4, "disagree": 0}, "on_each_pair's_order": {"agree": 6, "disagree": 0}, "mean_difference": 0.6, "mean_absolute_difference_as_percent_of_the_mean_size": 11.6, "mean_absolute_difference_in_changes_between_members_as_percent_of_their_mean_size": 16.2}, "LDA against r²SCAN+rVV10": {"on_each_member's_sign": {"agree": 4, "disagree": 0}, "on_each_pair's_order": {"agree": 6, "disagree": 0}, "mean_difference": 1.3, "mean_absolute_difference_as_percent_of_the_mean_size": 23.1, "mean_absolute_difference_in_changes_between_members_as_percent_of_their_mean_size": 28.5}}}, {"quantity": "the wurtzite phase's C33, in GPa", "methods_and_checks": [{"for": ["AlN", "Al0.75Sc0.25N", "Al0.67Sc0.33N"], "about": "DFT, for one domain at 0 K, from structures that the learned potential PET-MAD proposed. Each functional has its own relaxations. Against measurements, the stiffness of stress-free cells in r²SCAN+rVV10 had errors of −16 to +14% (19 values) in AlN and its alloys."}, {"for": ["GaN"], "about": "DFT, for one domain at 0 K, from structures that the learned potential PET-MAD proposed. Each functional has its own relaxations. Against measurements, the stiffness of stress-free cells in r²SCAN+rVV10 had errors of −2 to +5% (5 values) in GaN."}], "members": [{"member": "AlN", "r²SCAN+rVV10": 400.0, "r²SCAN": 398.0, "PBEsol": 372.0, "LDA": 390.0}, {"member": "GaN", "r²SCAN+rVV10": 393.0, "r²SCAN": 388.0, "PBEsol": 372.0, "LDA": 398.0}, {"member": "Al0.75Sc0.25N", "r²SCAN+rVV10": 282.0, "r²SCAN": 283.0, "PBEsol": 260.0, "LDA": 268.0}, {"member": "Al0.67Sc0.33N", "r²SCAN+rVV10": 258.0, "r²SCAN": 259.0, "PBEsol": 236.0, "LDA": 243.0}], "agreement": {"margin": 1.5, "all methods": {"on_each_member's_sign": {"agree": 4, "disagree": 0}, "on_each_pair's_order": {"agree": 5, "disagree": 1}}, "r²SCAN against r²SCAN+rVV10": {"on_each_member's_sign": {"agree": 4, "disagree": 0}, "on_each_pair's_order": {"agree": 6, "disagree": 0}, "mean_difference": -1.25, "mean_absolute_difference_as_percent_of_the_mean_size": 0.7, "mean_absolute_difference_in_changes_between_members_as_percent_of_their_mean_size": 3.9}, "PBEsol against r²SCAN+rVV10": {"on_each_member's_sign": {"agree": 4, "disagree": 0}, "on_each_pair's_order": {"agree": 5, "disagree": 0, "too_close_to_tell": 1}, "mean_difference": -23.2, "mean_absolute_difference_as_percent_of_the_mean_size": 7.0, "mean_absolute_difference_in_changes_between_members_as_percent_of_their_mean_size": 3.9}, "LDA against r²SCAN+rVV10": {"on_each_member's_sign": {"agree": 4, "disagree": 0}, "on_each_pair's_order": {"agree": 5, "disagree": 1}, "mean_difference": -8.5, "mean_absolute_difference_as_percent_of_the_mean_size": 3.3, "mean_absolute_difference_in_changes_between_members_as_percent_of_their_mean_size": 11.9}}}]}